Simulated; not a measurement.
{"formula": "Pb2ZrTiO6", "space_group": "R3m", "property": "a dopant's or impurity's charge states, levels and formation energy", "of": {"defect": "K on Pb's site", "site": ["Pb", "3a", 0, 0, 0]}, "series": ["Guests on Pb's site in Pb2ZrTiO6 (R3m)", "K on Pb's site in different crystals"], "results": {"r²SCAN": {"method": {"name": "r²SCAN supercell at one k-point, searched from several starting structures in PBEsol, corrected for its size, and set against HSE06's band edges", "program": "VASP 6.6.1 for the supercells and the alignment of the band edges, and our DFT code for the host's permittivities, gap in HSE06 and competing phases, with our own scripts for the search, the relaxations and the size correction", "known_error": "As it's run here, 23 levels of single acceptors were 0.20 eV from measured ones on average, or 48% of their mean depth, and mostly too deep. It gave no value for 1 more, which may be the harder ones. The tests of the method as it's run here weren't blind: the calculation, and our rules for which values count, were refined after results on those cases had been seen, though nothing was fitted to them. With earlier builds and no larger supercell, a blind test missed our pass mark on 15 acceptors, whose depths were 0.20 eV from measured ones on average (75% of the mean depth), and mostly too large. Formation energies were checked only for 8 interstitial 3d metals in Si, and were 0.43 eV (16%) from measured ones on average, and mostly too low.", "formation_energies": "They are VASP's, and aren't shifted to our DFT code's, since no repeat in that code gave one. Only one of the host's elements is set by our DFT code's formation energy of the host. VASP's PAW files here are lighter, and on 247 binary compounds such files' formation energies differed from our DFT code's by 2% on average, but by up to 0.6 eV an ion in oxides."}, "values": {"stable_charges": null, "transition_levels": null, "formation_energy_with_fermi_level_at_valence_band_top_eV": null, "formation_energy_with_fermi_level_in_mid_gap_eV": null}}, "HSE06": {"method": {"name": "HSE06 supercell at one k-point, with the atoms relaxed from where r²SCAN left them after a search in PBEsol, and corrected for its size", "program": "Our DFT code, after the semilocal runs in VASP 6.6.1, with our own scripts for the search, the relaxations and the size correction", "known_error": "As it's run here, 22 levels of single acceptors were 0.12 eV from measured ones on average, or 29% of their mean depth. It gave no value for 2 more, which may be the harder ones. The tests of the method as it's run here weren't blind: the calculation, and our rules for which values count, were refined after results on those cases had been seen, though nothing was fitted to them."}, "values": {"stable_charges": null, "transition_levels": null}}, "DD-RSH-CAM": {"method": {"name": "DD-RSH-CAM supercell at one k-point, with the atoms relaxed from where r²SCAN left them after a search in PBEsol, and corrected for its size", "program": "Our DFT code, after the semilocal runs in VASP 6.6.1, with our own scripts for the search, the relaxations and the size correction", "known_error": "As it's run here, 20 levels of single acceptors were 0.53 eV from measured ones on average, or 122% of their mean depth, and mostly too deep. We count that as a miss. It gave no value for 4 more, which may be the harder ones. The tests of the method as it's run here weren't blind: the calculation, and our rules for which values count, were refined after results on those cases had been seen, though nothing was fitted to them."}, "values": {"stable_charges": null, "transition_levels": null}}}, "agreement": "No functional gave this defect settled charges or levels, so there are none to compare.", "explaining_quantities": {"about": "These are for the first supercell, and the charges that came out stable, except those whose energy is only an estimate. Each functional relaxes from the last one's structure, and stops once it's predicted to gain under 8 meV more (16 in r²SCAN, after its first step), so distances may be a few hundredths of an Å off its own minimum, or still the last one's. One k-point can split bonds that should be equal, by as much as 6% for a soft centre in a narrow gap, and so a splitting of that size doesn't show a real distortion. A guest's move off its site may be false too. Orbitals are Kohn–Sham ones at the supercell's one k-point, which misses the band edges, and count from that functional's own valence-band top with no correction for the cell's charge, so they aren't transition levels. The nearest atoms needn't all be bonded.", "host_band_edges_on_r²SCAN's_structure_with_the_mean_potentials_aligned": {"r²SCAN": {"valence_band_top_eV": 0.0, "conduction_band_bottom_eV": 2.99}, "HSE06": {"valence_band_top_eV": -0.43, "conduction_band_bottom_eV": 3.45}}, "r²SCAN": {"moments_and_shares": "within VASP's atomic spheres", "nearest_atoms_of_the_replaced_atom_Å": {"O": [2.47, 2.47, 2.47, 2.91, 2.91, 2.91, 2.92, 2.92, 2.93]}, "by_charge": {"+1": {"is_settled": false, "nearest_atoms_Å": {"O": [2.47, 2.72, 2.84, 2.86, 2.87, 2.9, 2.93, 2.93, 2.97, 2.97, 2.98, 3.0]}, "guest_off_its_site_Å": 0.48, "largest_move_of_a_host_atom_Å": 1.44, "the_cell's_moment_μB": 0, "highest_filled_orbital": {"eV": -0.07, "percent_on_the_guest": 1}, "lowest_empty_orbital": {"eV": 2.95, "percent_on_the_guest": 0}}, "0": {"is_settled": false, "nearest_atoms_Å": {"O": [2.82, 2.84, 2.85, 2.86, 2.86, 2.87, 2.87, 2.92, 2.95, 3.01, 3.03, 3.06]}, "guest_off_its_site_Å": 0.35, "largest_move_of_a_host_atom_Å": 0.33, "percent_of_the_trapped_carrier_on_the_guest": 1}, "-1": {"is_settled": false, "nearest_atoms_Å": {"O": [2.83, 2.84, 2.85, 2.87, 2.87, 2.88, 2.91, 2.94, 2.94, 2.99, 3.04, 3.05]}, "guest_off_its_site_Å": 0.34, "largest_move_of_a_host_atom_Å": 0.31, "the_cell's_moment_μB": 0, "highest_filled_orbital": {"eV": -0.23, "percent_on_the_guest": 0}, "lowest_empty_orbital": {"eV": 3.05, "percent_on_the_guest": 0}}}}, "HSE06": {"moments_and_shares": "Hirshfeld's and Voronoi's, in our DFT code", "nearest_atoms_of_the_replaced_atom_Å": {"O": [2.42, 2.43, 2.43, 2.92, 2.92, 2.92, 2.93, 2.93, 2.93]}, "by_charge": {"+3": {"is_settled": false, "nearest_atoms_Å": {"O": [2.69, 2.72, 2.76, 2.8, 2.85, 2.89, 2.94, 2.98, 2.98, 3.05, 3.06, 3.1]}, "guest_off_its_site_Å": 0.41, "largest_move_of_a_host_atom_Å": 1.65, "the_cell's_moment_μB": 0, "highest_filled_orbital": {"eV": -0.21, "percent_on_the_guest": 0}, "lowest_empty_orbital": {"eV": 2.36, "percent_on_the_guest": 0}}, "-1": {"is_settled": false, "nearest_atoms_Å": {"O": [2.81, 2.85, 2.85, 2.85, 2.87, 2.87, 2.88, 2.94, 2.98, 2.99, 3.07, 3.09]}, "guest_off_its_site_Å": 0.35, "largest_move_of_a_host_atom_Å": 0.33, "the_cell's_moment_μB": 0, "highest_filled_orbital": {"eV": -0.26, "percent_on_the_guest": 0}, "lowest_empty_orbital": {"eV": 4.02, "percent_on_the_guest": 0}}}}, "DD-RSH-CAM": {"moments_and_shares": "Hirshfeld's and Voronoi's, in our DFT code", "nearest_atoms_of_the_replaced_atom_Å": {"O": [2.4, 2.41, 2.41, 2.93, 2.93, 2.93, 2.94, 2.94, 2.94]}, "by_charge": {"+3": {"is_settled": false, "nearest_atoms_Å": {"O": [2.68, 2.72, 2.77, 2.78, 2.86, 2.9, 2.96, 2.97, 2.97, 3.03, 3.04, 3.12]}, "guest_off_its_site_Å": 0.42, "largest_move_of_a_host_atom_Å": 1.66, "the_cell's_moment_μB": 0, "highest_filled_orbital": {"eV": -0.22, "percent_on_the_guest": 0}, "lowest_empty_orbital": {"eV": 2.95, "percent_on_the_guest": 0}}, "-1": {"is_settled": false, "nearest_atoms_Å": {"O": [2.81, 2.84, 2.85, 2.86, 2.86, 2.87, 2.88, 2.92, 2.97, 3.0, 3.07, 3.08]}, "guest_off_its_site_Å": 0.38, "largest_move_of_a_host_atom_Å": 0.34, "the_cell's_moment_μB": 0, "highest_filled_orbital": {"eV": -0.25, "percent_on_the_guest": 0}, "lowest_empty_orbital": {"eV": 4.69, "percent_on_the_guest": 0}}}}}, "structure": {"host": {"relaxed_in": "r²SCAN", "relaxed_by": "our DFT code", "cell": {"a": 5.734, "c": 14.243}, "sites": [["Pb", "3a", 0, 0, 0], ["Pb", "3a", 0, 0, 0.4975], ["Zr", "3a", 0, 0, 0.7297], ["Ti", "3a", 0, 0, 0.2297], ["O", "9b", 0.1667, 0.8333, 0.2936], ["O", "9b", 0.1768, 0.8232, 0.7988]], "starting_structure": "a calculated one from the Materials Project"}, "defect_in_r²SCAN": {"supercell_vectors_Å": [[5.734, -6.621, -4.748], [-2.867, 8.276, -4.748], [5.734, 6.621, 4.748]], "the_16_nearest_atoms_from_the_guest_by_charge_Å": {"+1, not settled": [["O", 1.11, 1.78, 1.3], ["O", -1.39, -2.34, 0.01], ["O", 1.47, -0.84, -2.28], ["O", 0.28, -1.4, 2.48], ["O", 1.52, -2.43, -0.04], ["O", -1.57, -0.67, -2.35], ["O", -2.92, 0.13, -0.06], ["O", 2.93, 0.12, -0.04], ["O", -1.4, 2.62, -0.04], ["O", -0.04, 1.84, -2.34], ["O", 1.46, 2.59, 0.09], ["O", -1.28, 0.88, 2.56], ["Zr", 0.02, 0.06, -3.39], ["Ti", -2.78, -1.65, -1.03], ["Zr", 0.0, -3.11, 1.37], ["Ti", 2.93, -1.53, -0.94]], "0, not settled": [["O", -1.29, 0.89, 2.35], ["O", -1.46, -2.42, -0.17], ["O", 1.3, 2.53, -0.04], ["O", 1.36, 0.88, 2.35], ["O", 2.85, 0.06, -0.2], ["O", 1.45, -2.47, -0.15], ["O", 0.06, -1.58, 2.4], ["O", 1.4, -0.86, -2.41], ["O", -2.95, 0.06, -0.17], ["O", -1.55, 2.58, -0.19], ["O", -0.16, 1.78, -2.44], ["O", -1.62, -0.76, -2.48], ["Ti", 2.84, -1.63, -1.12], ["Zr", -0.13, -3.25, 1.25], ["Ti", 0.0, 3.3, -1.11], ["Ti", -2.87, -1.64, -1.13]], "-1, not settled": [["O", 0.09, -1.56, 2.36], ["O", -1.46, -2.43, -0.18], ["O", 2.84, 0.04, -0.2], ["O", 1.44, -2.48, -0.17], ["O", -1.35, 0.88, 2.38], ["O", 1.32, 2.56, -0.08], ["O", 1.38, 0.92, 2.39], ["O", 1.42, -0.84, -2.43], ["O", -2.94, 0.04, -0.18], ["O", -1.54, 2.56, -0.2], ["O", -0.15, 1.79, -2.45], ["O", -1.59, -0.77, -2.49], ["Ti", 2.85, -1.66, -1.12], ["Zr", -2.8, 1.66, 1.25], ["Ti", 0.01, 3.31, -1.13], ["Zr", -0.14, -3.27, 1.23]]}}}, "notes": {"on all the methods": ["Charges from +3 to −1 were calculated, in a supercell of 60 atoms whose images lie 10.0 Å apart. There, at one mean-value k-point, away from Γ, VASP relaxed 41 defect structures with PBEsol, and then, with r²SCAN, the best at each charge that the defect held. A relaxation stops, often at its first step in the second functional, once it is predicted to gain under 4 meV more in the first or 8 meV in the second (16 after its first step), and that gain is counted. One that runs out of steps may have up to 50 meV left. The size correction (after Kumagai and Oba) uses a static permittivity of 30 to 177 by axis. Each of two sites of Pb had its own search through the charges. The numbers here are for the site Pb1, on which the defect costs least in r²SCAN, to within 0.05 eV, at a charge of +1.", "At a charge of +3 at least one starting structure didn't settle, or moved atoms too far out for this cell, and is left out.", "The levels on the other site are only for information, and are from r²SCAN's energies, counted from HSE06's valence-band top. On Pb2 it costs 0.07 eV less in mid-gap, and has (+1/−1) at 0.08 eV.", "Only the nearest neighbours are listed, so longer bonds may be left out.", "An element's sites are numbered in the order in which the structure lists them.", "Every value leaves out spin–orbit coupling, which in r²SCAN narrows the host's gap by 0.03 eV (1%).", "The host was relaxed with its symmetry kept. On a coarser k-mesh that both codes took, VASP's gap with the supercell's PAW files differs from our DFT code's in HSE06 by −0.056 eV (−1.4%), and in DD-RSH-CAM by +0.013 eV (+0.3%). The conduction-band bottom is set by our DFT code's gap, so depths below it from VASP's cells would change by as much against VASP's own.", "DD-RSH-CAM's share of exact exchange comes from the electronic permittivity in r²SCAN, and wasn't made self-consistent. Fitted to the screening in the random-phase approximation on r²SCAN's bands, its inverse range is 1.40 Å⁻¹.", "The search can miss a lower structure. In the quickest 59 settled defects of a random sample, twelve further random starting structures at each charge that they held lowered the least energy at some Fermi level by over 0.1 eV in 8, in r²SCAN's first supercell, and by up to 1.3 eV (26% of that gap). This record's search had no such random structures.", "To scale any error here, 0.1 eV is 2.6% of this crystal's gap in HSE06. The tests and other runs of ours that the methods' notes cite mostly used earlier builds of the programs."], "on r²SCAN": ["The band edges are HSE06's, by our DFT code, 3.9 eV apart, with the top placed by VASP. Aligned by the mean electrostatic potential, HSE06's valence-band top lies 0.43 eV below r²SCAN's, and its conduction-band bottom 0.46 eV above r²SCAN's, whose gap is 2.99 eV with the supercell's settings. Unless it is said below, a deep level stays put while those edges move, so its depth changes by that edge's shift.", "The defect's levels aren't settled, since at a charge of +3 a rearrangement reached the far half of the cell. Started from the same rearrangement, the perfect supercell gains nothing that matters in PBEsol, so the rearrangement is the defect's own, and reaches too far for this cell.", "The study goes on without counting those runs of the defect, so none of the numbers below is settled. As the Fermi level rises through the gap, the defect's charge goes from +1 to 0, then −1. (+1/0) lies 0.16 eV above the valence-band top and 3.72 eV below the conduction-band bottom. (0/−1) lies 0.17 eV above the valence-band top and 3.71 eV below the conduction-band bottom: its hole traps itself on a single O (one with 1 K, 1 Pb, 1 Ti and 1 Zr neighbours). That comes from the closed shell's own orbital, counted from the band edge, which avoids the self-interaction that spreads such a carrier. This level moves with that edge, so HSE06's shift is no part of its depth. A missing state could only deepen the acceptor level.", "At a charge of −1, it has 12 O at 2.83 to 3.05 Å, where Pb had 9 O at 2.44 to 2.92 Å, and lies 0.3 Å off the site. At a charge of +1, it has 12 O at 2.47 to 3.00 Å, where Pb had 9 O at 2.44 to 2.92 Å, and lies 0.5 Å off the site, and one O atom has moved 1.4 Å off its site, and two O have formed a bond of 1.49 Å. At a charge of 0 the defect has the trapped hole. 61% of its orbital is on one O, with 7% on another O nearby. The first O's bond to Zr, of 2.00 Å, lengthens by 0.13 Å, its bond to Ti, of 2.11 Å, lengthens by 0.03 Å, its bond to Pb, of 2.58 Å, lengthens by 0.17 Å, and its bond to K, of 2.91 Å, shortens by 0.05 Å.", "Formation energy, not settled: −0.47 eV with the Fermi level in mid-gap (1.14 eV at the valence-band top and −2.41 eV at the conduction-band bottom), under the conditions of growth that favour the defect most, with chemical potentials, counted from the elements at 0 K, of −2.38 eV for K and −1.39 eV for Pb, in equilibrium with O₂ gas at 1000 K and 1 bar, solid PbO from the Materials Project, solid PbTiO₃ from the Materials Project and solid K₂Ti₃O₇ (structure by analogy). Where the energy is below zero, the defect would form until it had moved the Fermi level. These energies put the crystal 31 meV per atom above its competing phases of other formulas, so it is taken as level with them, which narrows the chemical potentials' range or fixes them.", "At a charge of 0 the defect can capture an electron from the conduction-band bottom, which frees 3.71 eV. Its luminescence isn't settled, since its levels aren't, so these numbers are only for information. The atoms then move, by 3.6 amu^½ Å in mass-weighted distance, and give 0.78 eV to phonons, so the emission peaks at 2.92 eV. Of that relaxation, 0.29 eV is the correction for the cell's size, mostly for the ions' polarisation beyond it. The motion and its forces are only those within the cell. By the forces that set off that motion, the phonons' mean energy is 55 meV, and so the Huang–Rhys factor is 14. That makes the band 0.49 eV wide at half its height in the cold, and 0.55 eV at 300 K. The two states' parabolas cross 2.7 eV up, which is the classical barrier to capture without light. Any error in HSE06's gap passes into these energies.", "These further numbers aren't settled. A state at a charge of +3 isn't counted, since a rearrangement reached the far half of the cell. If it is counted, then by r²SCAN's own states, at +3, +2, +1 and −1, without the trapped one, (+3/−1) lies 0.57 eV above the valence-band top.", "The chemical potentials rest on energies at 0 K in r²SCAN, by our DFT code, of the elements, the host and any competing phases, each relaxed within its symmetry and searched for lower magnetic states in small cells. Those phases were picked from lists of known and predicted crystals by earlier calculations and learned potentials' estimates, so one may have been missed. Unmeasured cells that seem to be only the host with a little of the guest weren't counted.", "The potentials depend on a compound of which our lists have no measured structure. If it isn't really so stable, the defect would usually cost less.", "This K has no valence electron left to give once the defect's charge is −1, so at +1 the further holes are on the host's atoms."], "on HSE06": ["The defect's levels aren't settled, since at a charge of +3 a rearrangement reached the far half of the cell. Started from the same rearrangement, the perfect supercell gains nothing that matters in PBEsol, so the rearrangement is the defect's own, and reaches too far for this cell. The study goes on without counting those runs of the defect, so none of the numbers below is settled.", "Our DFT code then relaxed the perfect cell and six of the defect's structures in HSE06, on the same lattice. The perfect cell's atoms moved by up to 0.04 Å, which gained 0.07 eV, and the defect's structures were given the same moves beforehand. The valence-band top and the gap of 3.92 eV are HSE06's by our DFT code for the crystal's own cell, whose atoms were relaxed likewise, but on a k-mesh and with its symmetry kept. That widened the gap by 0.04 eV.", "At each structure's end our DFT code searched for a lower electronic state, with the net spin free. The atoms were held in that search, so it can miss a state that is lower only once they have moved. For the states that count it found none more than 0.03 eV lower.", "As the Fermi level rises through the gap, the defect's charge goes from +3 to −1. (+3/−1) lies 0.48 eV above the valence-band top and 3.44 eV below the conduction-band bottom. It takes more than one electron at once (negative U), and there the charge +2 lies 0.39 eV higher, +1 lies 0.39 eV higher and 0 lies 0.48 eV higher by a hydrogen-like estimate.", "Counting from the valence-band top, the study from r²SCAN's energies, in HSE06's gap of 3.88 eV on r²SCAN's structure, has (+1/0) at 0.16 eV; (0/−1) at 0.17 eV. That study's energy at a charge of 0 isn't plain r²SCAN's, whose self-interaction tends to spread a carrier. The trapped hole's energy is taken from its orbital, as calculated in the same structure without that carrier.", "At a charge of −1, it has 12 O at 2.81 to 3.09 Å, where Pb had 9 O at 2.40 to 2.93 Å, and lies 0.4 Å off the site. At a charge of +3, it has 12 O at 2.69 to 3.10 Å, where Pb had 8 O at 2.40 to 2.93 Å, and lies 0.4 Å off the site, and one O atom has moved 1.6 Å off its site, and two O have formed a bond of 1.44 Å.", "The defect's own relaxation in HSE06 gained 0.11 eV at +3, 0.33 eV at +2, 0.09 eV at +1, 0.06 eV at 0 and 0.04 eV at −1.", "These further numbers aren't settled. Another state at a charge of +3 isn't counted, since a rearrangement reached the far half of the cell before the hybrid's own relaxation. If it is counted, then by HSE06's own states, at +3, +2, +1, 0 and −1, the uncounted state at a charge of +3 misses being stable by 0.03 eV.", "This K has no valence electron left to give once the defect's charge is −1, so at +3 the further holes are on the host's atoms."], "on DD-RSH-CAM": ["The defect's levels aren't settled, since at a charge of +3 a rearrangement reached the far half of the cell. Started from the same rearrangement, the perfect supercell gains nothing that matters in PBEsol, so the rearrangement is the defect's own, and reaches too far for this cell. The study goes on without counting those runs of the defect, so none of the numbers below is settled.", "Our DFT code then relaxed the perfect cell and six of the defect's structures in DD-RSH-CAM, on the same lattice. The perfect cell's atoms moved by up to 0.06 Å, which gained 0.17 eV, and the defect's structures were given the same moves beforehand. The valence-band top and the gap of 4.42 eV are DD-RSH-CAM's by our DFT code for the crystal's own cell, whose atoms were relaxed likewise, but on a k-mesh and with its symmetry kept. That widened the gap by 0.05 eV. DD-RSH-CAM's share of exact exchange falls from 100% at short range to 16% at long range, which is the inverse of the crystal's electronic permittivity, and is half way between at 0.3 Å. Where a band edge is made of d levels whose shell isn't full, DD-RSH-CAM's gap can be far too wide: by 1 to 3 eV in the monoxides from MnO to NiO (Liu et al., 2020, J. Phys.: Condens. Matter 32, 015502). In our tests it is 0.7 eV too wide in TiO₂, whose shell is empty, and in LiCoO₂, whose cobalt has no moment, it is 6.5 eV where HSE06 gives 4.2.", "At each structure's end our DFT code searched for a lower electronic state, with the net spin free. The atoms were held in that search, so it can miss a state that is lower only once they have moved. For the states that count it found none more than 0.03 eV lower.", "As the Fermi level rises through the gap, the defect's charge goes from +3 to −1. (+3/−1) lies 0.75 eV above the valence-band top and 3.67 eV below the conduction-band bottom. It takes more than one electron at once (negative U), and there the charge +2 lies 0.14 eV higher, +1 lies 0.28 eV higher and 0 lies 0.26 eV higher.", "Counting from the valence-band top, the study from r²SCAN's energies, in HSE06's gap of 3.9 eV, has (+1/0) at 0.16 eV; (0/−1) at 0.17 eV. That puts (+1/0) 3.72 eV and (0/−1) 3.71 eV below HSE06's conduction-band bottom. That study's energy at a charge of 0 isn't plain r²SCAN's, whose self-interaction tends to spread a carrier. The trapped hole's energy is taken from its orbital, as calculated in the same structure without that carrier.", "At a charge of −1, it has 12 O at 2.81 to 3.08 Å, where Pb had 9 O at 2.37 to 2.94 Å, and lies 0.4 Å off the site. At a charge of +3, it has 12 O at 2.68 to 3.12 Å, where Pb had 8 O at 2.37 to 2.94 Å, and lies 0.4 Å off the site, and one O atom has moved 1.7 Å off its site, and two O have formed a bond of 1.42 Å.", "The defect's own relaxation in DD-RSH-CAM gained 0.27 eV at +3, 0.66 eV at +2, 0.20 eV at +1, 0.13 eV at 0 and 0.07 eV at −1.", "At a charge of 0 the defect can capture an electron from the conduction-band bottom, which frees 3.93 eV. Its luminescence isn't settled, since its levels aren't, so these numbers are only for information. The atoms then move, by 5.0 amu^½ Å in mass-weighted distance, and give 1.26 eV to phonons, so the emission peaks at 2.66 eV. Of that relaxation, 0.31 eV is the correction for the cell's size, mostly for the ions' polarisation beyond it. The motion and its forces are only those within the cell. By the forces that set off that motion, the phonons' mean energy is 51 meV, and so the Huang–Rhys factor is 25. That makes the band 0.60 eV wide at half its height in the cold, and 0.69 eV at 300 K. The two states' parabolas cross 1.4 eV up, which is the classical barrier to capture without light. Any error in DD-RSH-CAM's gap passes into these energies. This capture is at the level (0/−1), 0.49 eV above the valence-band top and 3.93 eV below the conduction-band bottom. That isn't among the levels above, since the state at a charge of 0 misses being stable by 0.26 eV where it comes nearest. In that state, with one unpaired electron and 81% of the atoms' spin on one O, it has 12 O at 2.82 to 3.08 Å, where Pb had 9 O at 2.37 to 2.94 Å, and lies 0.4 Å off the site.", "These further numbers aren't settled. Another state at a charge of +3 isn't counted, since a rearrangement reached the far half of the cell before the hybrid's own relaxation. If it is counted, then by DD-RSH-CAM's own states, at +3, +2, +1, 0 and −1, the uncounted state at a charge of +3 misses being stable by 0.32 eV.", "This K has no valence electron left to give once the defect's charge is −1, so at +3 the further holes are on the host's atoms."]}, "run_times": ["HSE06 single point, with a search for lower states, in our DFT code (60 atoms): 232 s on 8 vCPUs (AMD EPYC).", "HSE06 relaxation, with a search for lower states, in our DFT code, 8 runs (60 atoms): 218 to 4,515 s each on 8 vCPUs (AMD EPYC, Intel Xeon).", "HSE06 band edges of the host in our DFT code (10 atoms): 26 s on 16 vCPUs (AMD EPYC).", "HSE06 relaxation of the host's own cell in our DFT code (10 atoms): 149 s on 8 vCPUs (Intel Xeon).", "HSE06 band edges of the host in our DFT code (10 atoms): 80 s on 8 vCPUs (Intel Xeon).", "DD-RSH-CAM single point, with a search for lower states, in our DFT code, 2 runs (60 atoms): 399 to 562 s each on 8 vCPUs (AMD EPYC, Intel Xeon).", "DD-RSH-CAM relaxation, with a search for lower states, in our DFT code, 8 runs (60 atoms): 348 to 4,878 s each on 8 vCPUs (AMD EPYC, Intel Xeon).", "DD-RSH-CAM band edges of the host in our DFT code (10 atoms): 46 s on 16 vCPUs (AMD EPYC).", "DD-RSH-CAM relaxation of the host's own cell in our DFT code (10 atoms): 126 s on 8 vCPUs (AMD EPYC).", "DD-RSH-CAM band edges of the host in our DFT code (10 atoms): 94 s on 8 vCPUs (AMD EPYC)."]}